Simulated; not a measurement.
{"formula": "AlSb", "space_group": "F-43m", "property": "the band gap in LAK, TASK, mTASK or HLE17, semilocal stand-ins for a hybrid", "method": {"name": "a meta-GGA made for gaps, starting from the crystal as relaxed in r²SCAN+rVV10", "program": "VASP 6.6.1", "settings": {"functional": "HLE17"}, "run_in": "HLE17", "in_general": "Each meta-GGA is self-consistent on the ground state's structure and magnetic order, without spin–orbit coupling. In our tests against measured gaps, mean errors for s–p semiconductors and wide-gap insulators were: TASK +0.1 and −0.5 eV, mTASK +0.4 and +0.5, LAK −0.2 and −2.4, HLE17 −0.3 and −1.7, and r²SCAN −0.6 and −2.5. All were low for oxides with empty d shells, and TASK averaged −0.7 in oxides and fluorides. VASP gives the levels, and our own scripts find the band edges. Any check in GPAW calls Libxc through a wrapper of our own for LAK and HLE17, and makes some of its PAW files afresh.", "caveats": ["HLE17's authors scaled its exchange and correlation empirically, partly to match semiconductors' measured band gaps, and this crystal may have been among those used."]}, "structure": {"cell": {"a": 6.159}, "sites": [["Al", "4a", 0, 0, 0], ["Sb", "4c", 0.25, 0.25, 0.25]], "relaxed_in": "r²SCAN+rVV10", "starting_structure": "a measured one from the Crystallography Open Database"}, "values": {"band_gap_in_HLE17_in_eV": 1.68, "excess_of_the_least_direct_gap_over_the_band_gap_in_HLE17_in_eV": 0}, "notes_on_the_results": {"notes": ["Band gap in HLE17, by VASP, on the structure that r²SCAN+rVV10 gave: 1.68 eV, direct, at Γ.", "Band gap in r²SCAN+rVV10 itself, by our DFT code in the ground state: 1.44 eV, indirect, from Γ to a point near k = (0.89, 0, 0). Here k is in the reciprocal axes of the conventional cell."]}, "run_times": {"this_calculation": ["VASP, HLE17 ground state and band-edge search (2 atoms, 6×6×6 k-mesh): 44 s on 16 vCPUs (AMD EPYC)."]}}